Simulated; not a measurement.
{"formula": "OsP4", "space_group": "P2_1/c", "property": "large polarons", "method": {"name": "r²SCAN, by Fröhlich's model and Feynman's solution of it, from the band masses, the Born charges and the vibrations at Γ", "program": "dft", "known_error": "In our tests on six simple semiconductors and halides, the electrons' coupling lay within 20% of the value that follows from measurements in five (listed by Devreese, arXiv:cond-mat/0004497) and was half of it in CuCl (whose measured phonon we took from memory), and holes, edges of d or f bands and compounds of Pb, Bi or Po weren't tested."}, "notes": ["Spin–orbit coupling is left out. Where an edge is made of the levels of Os, other than s levels, it can change that carrier's mass severalfold, and the other values change with the mass.", "Masses are in electron masses, at the polar phonons' energy from each band edge, and α is the Fröhlich coupling. The model leaves out short-range forces, which can trap a carrier whatever its α.", "Here k is in the reciprocal vectors of the cell that is given."], "caution": "Some of these results are doubtful; see the notes after them.", "structure": {"cell": {"a": 4.708, "b": 4.694, "c": 7.122, "beta": 99.64}, "sites": [["Os", "2a", 0, 0, 0], ["P", "4e", 0.2162, 0.19, 0.7486], ["P", "4e", 0.378, 0.6516, 0.0891]], "relaxed_in": "r²SCAN", "starting_structure": "a calculated one from the Materials Project"}, "values": {"electron_frohlich_coupling": 0.223, "electron_polaron_binding_meV": 7.6, "electron_polaron_mass_m_e": 0.53, "hole_frohlich_coupling": null, "hole_polaron_binding_meV": null, "hole_polaron_mass_m_e": null, "mean_longitudinal_polar_phonon_meV": 34}, "ground_state": {"method": "r²SCAN", "program": "dft", "energy_above_hull_meV_per_atom": 17, "magnetic_order": "none"}, "notes_on_the_results": {"notes": ["ε∞ is 15.05 and ε₀ is 19.6, and 1/ε∞ − 1/ε₀, as a mean over directions, is 0.0154. The longitudinal polar modes that screen most lie between 26 and 46 meV.", "Electrons, at Γ: the conductivity mass is 0.51, and α uses ⟨√m⟩² = 0.53. Summed over the polar modes, α is 0.22, and with a mean phonon of 34 meV the length √(ħ/2mω) is 14.6 Å. The polaron is bound by 7.6 meV, and its mass is 0.53.", "Holes, at a point near k = (0.25, 0.3, −0.39): the conductivity mass is 0.62, and α uses ⟨√m⟩² = 0.68. Summed over the polar modes, α is 0.26, and with a mean phonon of 34 meV the length √(ħ/2mω) is 12.9 Å. The polaron is bound by 8.7 meV, and its mass is 0.65. With the band's anisotropy, the coupling is taken to add to the polaron's mass as α = 0.28 would in a round band. By direction and band, the masses run from about 0.35 to 1.3 or more, so one mass stands for them only roughly. None of these numbers for the holes counts as a value, since in r²SCAN another valley at a point near k = (0.5, 0.45, 0), or a flat stretch of the band, lies within 0.05 eV of their edge, and the model leaves that out.", "With so narrow a calculated gap, ε∞ and a light band's mass can be far off, and the polarons' values with them.", "The remaining notes are on the crystal's structure and ground state.", "The crystal lies 17 meV per atom above another structure of this formula, one from the Materials Project in space group P-1.", "At its size, the gap in r²SCAN is typically 20 to 40% too narrow, by our tests, and can be under half the real one."]}, "run_times": {"this_property": ["r²SCAN DFPT Γ-point phonons, permittivity and Born charges with their ground state (10 atoms, 160 k-points, further k-points of its own for the field's response): 57 s on 16 vCPUs (Intel Xeon).", "r²SCAN single point with band energies, 2 runs (10 atoms, 160 k-points): 10 s (bands at 105 k-points) and 13 s (bands at 393 k-points) on 16 vCPUs (Intel Xeon).", "r²SCAN single point with band energies, 3 runs (10 atoms, 160 k-points): from 11 s (bands at 1 k-point) to 17 s (bands at 24 k-points) on 4 vCPUs (Intel Xeon), summing to 40 s.", "Together these used 24 vCPU-minutes."]}}